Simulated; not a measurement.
{"formula": "NaSmP2S6", "space_group": "P2_1/c", "property": "a U for most anions' p and metals' d shells, and the gap", "method": {"name": "ACBN0, starting from the crystal as relaxed in r²SCAN", "program": "Octopus 16.4; Quantum ESPRESSO 7.5", "run_in": "PBEsol+U by ACBN0", "as_run": ["Octopus calculated a U, less its J, for each shell below, from its own orbitals and occupations by ACBN0, self-consistently in PBEsol, without spin or spin–orbit coupling and with no atom moved."], "by_quantity": ["band gap: PBEsol with ACBN0's U's"], "in_general": "ACBN0 gives most anions' p shells and most metals' filled or filling d shells a U, from their Hartree–Fock energy, self-consistently in PBEsol without spin–orbit coupling. Its orbitals aren't orthogonalised, which can change gaps by 1 eV. A magnet starts from its ground state's order, and its orbitals' states aren't searched. On 67 crystals, four magnetic, our tests missed measured gaps by 0.5 eV on average, and by up to 2.4. Octopus calculates the U's and the bands, and Quantum ESPRESSO checks the gap with the same U's. Our own scripts read the gaps from them.", "caveats": ["Our PAW files hold the 4f electrons of Sm in the core, as those of a trivalent ion, so its 4f moments and levels are left out unless a method treats that shell by name."]}, "notes": ["Octopus calculated a U, less its J, for each shell below, from its own orbitals and occupations by ACBN0, self-consistently in PBEsol, without spin or spin–orbit coupling and with no atom moved.", "The band edges were sought on the k-mesh, and at the ground state's own edges and nearest valleys.", "The 4f electrons of Sm are held in the core, so their levels are left out of the gap.", "The pseudopotential of Sm was made with PBE."], "structure": {"cell": {"a": 11.722, "b": 7.356, "c": 11.123, "beta": 111.6}, "sites": [["Na", "4e", 0.1425, 0.1114, 0.3764], ["Sm", "4e", 0.3473, 0.611, 0.5898], ["P", "4e", 0.1926, 0.6147, 0.2456], ["P", "4e", 0.3243, 0.1031, 0.7484], ["S", "4e", 0.0869, 0.5056, 0.3316], ["S", "4e", 0.1215, 0.6991, 0.0607], ["S", "4e", 0.2189, 0.2037, 0.131], ["S", "4e", 0.3049, 0.6863, 0.8523], ["S", "4e", 0.4065, 0.1866, 0.9348], ["S", "4e", 0.4492, 0.5207, 0.1868]], "relaxed_in": "r²SCAN", "starting_structure": "a measured one from the Crystallography Open Database"}, "values": {"band_gap_by_ACBN0_in_eV": 3.45, "mean_U_of_the_most_electronegative_anion's_p_shell_by_ACBN0_in_eV": 4.1}, "notes_on_the_results": {"notes": ["Hubbard U: P1 3p 0.96, P2 3p 1.13, S1 3p 4.02, S2 3p 4.01, S3 3p 4.07, S4 3p 4.04, S5 3p 4.10 and S6 3p 4.05 eV. No other shell gets one. A state counts towards a U by its share on that shell, so the U is smaller, often by half, where the shell's band mixes with another.", "Band gap: those U's give 3.45 eV (Quantum ESPRESSO, which checks it, gives 3.46 eV). It is indirect, and the least direct one is 3.54 eV. In plain PBEsol, on the same structure, the gap is 2.72 eV."]}, "run_times": {"this_calculation": ["Octopus, PBEsol ACBN0 self-consistent DFT+U ground state with a second run without U (40 atoms, 2×2×2 k-mesh, 44×66×70 real-space grid): 3.4 h on 32 vCPUs (Intel Xeon)."]}}